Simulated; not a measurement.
{"film": "amorphous Ga–Zn oxide (Ga:Zn = 1:1)", "defect": "one added H", "method": "Plane-wave PAW DFT in VASP 6.6.1, with the potentials In_d, Ga_d_GW, Zn, O and H, at 450 eV, in a periodic amorphous cell of about 72 metal atoms, made self-consistent at the one k-point (¼, ¼, ¼). Each run begins with a rough one in PBEsol, which in a charged cell gives a BRMIX warning, as it starts from neutral atoms. Every run is a single point at a structure that r²SCAN relaxed in our DFT code, in a cell that a learned potential had quenched. A defect's structure is a minimum from a search about one site. It needn't be the lowest there, nor its charge the stable one. The cell has one defect for about 100 O, and a uniform background cancels any charge. Its O are matched to the perfect film's by the least movement, which also names any vacant site, and a distance from the defect is from the nearest of that site and its H. The O K edge is the absorption of X-rays by one O's 1s electron, in the dipole approximation, as the mean of three polarisations. The cell is made self-consistent, without spin, with a whole 1s electron or half of one taken from that O and from the cell, in the meta-GGA r²SCAN or LAK. With that density held, the empty levels are found at four special k-points. A line's energy is its level, plus the cost in total energy of the whole hole in the same functional, plus one constant for each method, which puts crystalline ZnO's highest peak at 537.6 eV, the median of seven published spectra, which span 1.1 eV. Lines are Gaussians, 1 eV wide at half height, and there are no vibrations or excitations of a second electron. Everything is for 528 to 548 eV. The edge is where the cross-section first reaches 0.25 Mb, the mean energy is weighted by it, and a peak is a maximum that stands out by 3% of the highest. An initial-state shift is the depth of r²SCAN's 1s level with no hole, less the mean in the perfect cell. For that, the levels of the half of the atoms that lie furthest from the defect are aligned with the perfect cell's. The O is the hydroxyl's, or at a vacancy the one within 4 Å whose level the vacancy changes most, up or down. It's compared with the O at the same site of the perfect film. A film's spectrum would be the mean over all its O. The initial-state shifts aren't corrected for the charged defect's periodic images or background. In, Ga and Zn count as bonded to O within 2.65, 2.35 and 2.5 Å, and to H within 2.45, 2.2 and 2.25, and H to O within 1.3.", "film's_making": "The film is modelled by 8 cubic, periodic and stoichiometric cells of 162 atoms, with no surface and no hydrogen of their own. A learned potential cooled each from a melt, at 10 K/ps from 1,900 to 700 K, at no pressure. r²SCAN relaxed the cells to zero pressure, though a cube keeps a shear stress of about 1 GPa, and aged them: it put a vacancy (neutral, and +2) or a proton at each O, or a hydride beside each metal atom, relaxed, undid that and relaxed again, and kept any form that was over 0.04 eV lower with no O–O or metal–metal bond. A wider search can still find lower ones. A sputtered or ALD film isn't made so, and its structure may differ.", "known_errors": "At three sites in r²SCAN with a whole hole, a 3×3×3 mesh in place of the four k-points changed the cross-section by 1% on average, and moved the edge and peaks by at most 0.1 eV, though a faint peak can come or go. No larger cell was tried, and no second code has repeated a spectrum.", "lab_check": "Six measured peaks of crystalline β-Ga₂O₃, In₂O₃ and Mg(OH)₂ were compared with our nearest ones. On the scale that we had fixed beforehand, from the highest peaks of ZnO and MgO, r²SCAN's with a whole hole were 1.0 eV off on average, or 30% of the peaks' spacing, which misses our bar of 15%. That matched different peaks of MgO, so after seeing the spectra we set the scale here on ZnO alone. On it the miss is 0.5 eV (15%) with a whole hole in either functional, which is no fresh test. Half a hole does as well on the oxides, but gives no separate first peak in the hydroxide. The heights weren't checked, and we found no measured spectrum of a film like these or of a defect.", "series": "O K edges: added H atoms in amorphous Ga–Zn oxide (Ga:Zn = 1:1)", "cell": {"name": "cell 4, site 72", "atoms_with_no_defect": "Ga36 Zn36 O90", "side_Å": 12.64, "film's_density_g/cm³": 5.17}, "charge": "+1", "hydrogen_is": "a hydroxyl", "atoms_within_4_Å_of_the_defect_or_described_below,_by_their_numbers_in_this_cell,_xyz_in_Å": "H 162: 0.00 0.00 0.00; O 149: 0.41 0.38 -0.81; O 113: -0.10 -0.46 1.77; Ga 16: 1.49 -1.30 1.44; Zn 70: -0.64 1.91 -1.49; Ga 32: 1.24 -0.57 -2.16; O 77: -1.73 2.12 0.13; O 139: 2.77 -0.01 1.02; Zn 62: 2.04 1.79 1.42; Zn 52: -0.69 1.14 2.80; O 137: 1.23 -2.84 0.49; O 82: 0.46 -2.22 -2.22; O 99: 0.87 3.16 0.68; Zn 45: -1.18 -1.89 2.70; O 100: 0.49 0.34 -3.62; O 160: 3.05 -0.49 -2.15; O 90: -2.04 1.53 -2.79; Zn 64: -3.49 1.41 0.39; Ga 34: -0.96 3.57 0.89; Zn 59: -3.09 -1.37 -1.83; O 131: 0.92 3.01 -2.26; Ga 20: 0.94 -3.60 -1.14; O 81: -2.95 -1.36 2.23; O 86: 1.12 2.01 3.23", "about_this_form": ["The film doesn't go back once this defect is undone, so its changes include a lasting rearrangement."], "O": "atom 149", "is": "a hydroxyl's O", "neighbours_(and_how_many_O_each_metal_has)": "Ga at 1.85 Å (4 O), Zn at 1.97 Å (4 O); H at 0.984 Å", "from_the_defect_Å": 0.98, "in_the_perfect_film": "Ga at 1.83 Å (4 O), Ga at 1.86 Å (4 O), Zn at 1.94 Å (4 O)", "moved_from_there_Å": 0.25, "initial-state_shift_in_r²SCAN_eV": 0.51, "of_which_the_change_from_the_perfect_film_eV": 0.69, "absorption_in_the_perfect_film": {"cross-section_in_Mb_at_every_0.5_eV_from_528_eV": {"r²SCAN, whole hole": "0.00 0.00 0.00 0.00 0.00 0.00 0.00 0.02 0.07 0.18 0.37 0.55 0.67 0.74 0.88 1.00 0.99 0.95 1.01 1.07 1.05 1.03 0.91 0.81 0.70 0.62 0.53 0.46 0.42 0.38 0.35 0.37 0.38 0.36 0.31 0.26 0.24 0.26 0.28 0.27 0.27", "r²SCAN, half a hole": "0.00 0.00 0.00 0.00 0.00 0.00 0.01 0.04 0.11 0.21 0.33 0.43 0.48 0.57 0.74 0.83 0.84 0.89 1.08 1.22 1.21 1.19 1.22 1.17 1.05 0.93 0.77 0.66 0.57 0.54 0.54 0.53 0.49 0.43 0.37 0.31 0.31 0.33 0.31 0.30 0.29", "LAK, whole hole": "0.00 0.00 0.00 0.00 0.00 0.00 0.00 0.02 0.08 0.21 0.40 0.56 0.65 0.71 0.88 0.99 0.98 0.93 1.01 1.05 1.01 0.96 0.86 0.77 0.68 0.60 0.50 0.42 0.39 0.36 0.36 0.38 0.39 0.35 0.30 0.25 0.23 0.26 0.28 0.26 0.26"}, "peaks_in_eV_(and_Mb)": {"r²SCAN, whole hole": "535.7 (1.01), 537.4 (1.07)", "r²SCAN, half a hole": "537.6 (1.23)", "LAK, whole hole": "535.7 (1.00), 537.4 (1.06), 543.8 (0.39)"}, "edge_eV": {"r²SCAN, whole hole": 532.7, "r²SCAN, half a hole": 532.67, "LAK, whole hole": 532.61}, "mean_energy_eV": {"r²SCAN, whole hole": 538.76, "r²SCAN, half a hole": 539.29, "LAK, whole hole": 538.71}}, "absorption_with_the_defect": {"cross-section_in_Mb_at_every_0.5_eV_from_528_eV": {"r²SCAN, whole hole": "0.00 0.00 0.00 0.00 0.00 0.00 0.00 0.00 0.00 0.02 0.06 0.14 0.31 0.50 0.62 0.65 0.71 0.86 1.00 1.09 1.21 1.51 1.59 1.23 0.88 0.72 0.69 0.67 0.64 0.58 0.47 0.36 0.33 0.35 0.35 0.32 0.33 0.34 0.34 0.35 0.37", "r²SCAN, half a hole": "0.00 0.00 0.00 0.00 0.00 0.00 0.00 0.00 0.01 0.03 0.07 0.16 0.27 0.39 0.44 0.46 0.53 0.63 0.68 0.68 0.80 1.06 1.35 1.49 1.38 1.27 1.19 1.10 1.02 0.89 0.69 0.56 0.56 0.54 0.45 0.42 0.43 0.43 0.41 0.42 0.42", "LAK, whole hole": "0.00 0.00 0.00 0.00 0.00 0.00 0.00 0.00 0.00 0.02 0.06 0.15 0.32 0.51 0.62 0.65 0.71 0.86 1.00 1.07 1.18 1.46 1.53 1.21 0.87 0.69 0.65 0.65 0.63 0.56 0.45 0.36 0.33 0.36 0.36 0.33 0.32 0.34 0.34 0.34 0.36"}, "peaks_in_eV_(and_Mb)": {"r²SCAN, whole hole": "538.8 (1.63)", "r²SCAN, half a hole": "539.5 (1.49)", "LAK, whole hole": "538.8 (1.56)"}, "edge_eV": {"r²SCAN, whole hole": 533.83, "r²SCAN, half a hole": 533.9, "LAK, whole hole": 533.81}, "mean_energy_eV": {"r²SCAN, whole hole": 539.7, "r²SCAN, half a hole": 540.53, "LAK, whole hole": 539.68}}, "change_from_the_perfect_film_eV": {"edge": {"r²SCAN, whole hole": 1.14, "r²SCAN, half a hole": 1.22, "LAK, whole hole": 1.21}, "mean energy": {"r²SCAN, whole hole": 0.94, "r²SCAN, half a hole": 1.23, "LAK, whole hole": 0.97}}, "run_times": ["r²SCAN ground state, with core levels and field gradients, in VASP, 2 runs (162 to 163 atoms): 352 to 451 s each on 16 vCPUs (AMD EPYC).", "r²SCAN single point with a core hole, and its absorption at that density, in VASP, 2 runs (162 to 163 atoms): 1,517 to 2,657 s each on 16 vCPUs (AMD EPYC, Intel Xeon).", "r²SCAN single point with half a core hole, and its absorption at that density, in VASP, 2 runs (162 to 163 atoms): 1,392 to 2,110 s each on 16 vCPUs (AMD EPYC).", "LAK single point with a core hole, and its absorption at that density, in VASP, 2 runs (162 to 163 atoms): 1,669 to 1,865 s each on 16 vCPUs (AMD EPYC).", "LAK ground state, with core levels and field gradients, in VASP, 2 runs (162 to 163 atoms): 383 to 723 s each on 16 vCPUs (AMD EPYC)."]}